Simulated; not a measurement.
{"formula": "Ba12V4O19", "space_group": "C2/m", "property": "surface energy and work function", "of": {"face": "(0 0 1)", "terminations": ["Ba, with Ba2O at 0.75 Å beneath it as cut", "2 O, with 2 O at 1.26 Å and Ba2V2O2 at 1.43 Å beneath it as cut"]}, "method": {"name": "r²SCAN on a slab", "program": "dft", "known_error": "In our r²SCAN tests on four faces of Fe and Ni, work functions were 0.25 to 1.0 eV too low, and Fe's mean surface energy matched measurement; other magnets' are untested."}, "notes": ["The slab was started in the crystal's magnetic order, and no other was tried at the face.", "The surface stress is rough: in our test on one face of a metal, it went from 0.8 to 1.9 N/m with the mesh and the thickness.", "The moments are sizes, for each element's outermost atoms, however deep those lie. Each is within a sphere whose radius is about 0.4 of its atom's shortest bond, so a change in that bond at the face changes the value by that alone.", "The cut breaks 24.6 Ba–O (2.63 to 3.06 Å) bonds per nm², for the two new faces together.", "The slab's two sides differ, so its energy and stress are their means, and any pair of numbers is in the order of the terminations.", "The slab's atoms weren't shaken in DFT, so any distortion that orders the orbitals at the face may have been missed. In our tests with a U on six faces whose ions have a choice of orbitals, shaking lowered two surface energies, by 12 and 23%.", "The slab is bare and stoichiometric. A learned potential (PET-OMat) chose its cut and starting positions, from which r²SCAN relaxed it, with its middle held. A reconstruction may have been missed, and no other thickness was tried.", "The remaining notes are on the crystal's structure and ground state.", "Without a U, r²SCAN can turn an insulating oxide or halide with moments into a metal.", "r²SCAN can give a metal moments that are too large, or that the real one lacks, and can choose the wrong order."], "caution": "Some of these results are doubtful; see the notes after them.", "structure": {"cell": {"a": 10.249, "b": 11.905, "c": 10.278, "beta": 89.77}, "sites": [["Ba", "4g", 0, 0.245, 0], ["Ba", "4h", 0, 0.2385, 0.5], ["Ba", "4i", 0.0743, 0, 0.7535], ["Ba", "4i", 0.2427, 0, 0.427], ["Ba", "4i", 0.2485, 0, 0.0727], ["Ba", "4i", 0.4284, 0, 0.7604], ["V", "8j", 0.2492, 0.2499, 0.2529], ["O", "2a", 0, 0, 0], ["O", "2b", 0, 0.5, 0], ["O", "2c", 0, 0, 0.5], ["O", "8j", 0.1128, 0.1535, 0.2477], ["O", "8j", 0.1137, 0.3454, 0.7349], ["O", "8j", 0.2459, 0.3479, 0.3874], ["O", "8j", 0.2476, 0.3434, 0.114]], "relaxed_in": "r²SCAN", "starting_structure": "a calculated one from the Materials Project", "slab": {"atoms": 35, "thickness_A": 10.3, "surface_cell": {"a": 7.85, "b": 7.85, "gamma": 98.5}}}, "values": {"mean_surface_energy_J_per_m2": 0.59, "work_function_eV": [2.55, 2.68], "mean_tensile_surface_stress_averaged_over_directions_N_per_m": 0.1, "outer_atoms_move_out_from_slab_middle_A": [{"Ba": 0.07}, {"O": -0.24}], "moment_within_spheres_of_topmost_atoms_μB": [{"V": 1.04}, {"V": 0.01}], "their_moment_within_spheres_in_the_crystal_μB": [{"V": 0.85}, {"V": 0.85}]}, "ground_state": {"method": "r²SCAN", "program": "dft", "energy_above_hull_meV_per_atom": 16, "magnetic_order": "ferromagnetic", "kind_of_order_is_decided_in_this_method": false}, "notes_on_the_results": {"notes": ["Those differ slightly, which adds to the error of any difference between the runs, and can by itself fail a check.", "Relaxed in a learned potential, the crystal itself gains a little by distorting, which may have lowered this surface energy by up to 0.03 J/m².", "The final run, on a finer mesh than the relaxation's, leaves forces of up to 0.08 eV/Å, so the moves are rough.", "In r²SCAN+U (U = 1 eV on V) the crystal is a metal. Here it's relaxed and cut without the U, which our slabs keep only for closed shells, or for magnets with a clear gap. The slab's d or f electrons may still have settled in other orbitals than the crystal's, which isn't checked directly.", "Another cut of this face gives 0.7 J/m².", "The remaining notes are on the crystal's structure and ground state.", "The magnetic order is undecided, since the lowest states are too close to rank with confidence."]}, "run_times": {"this_property": ["The learned potential PET-OMat, first guess at the structure, which DFT may not use (35 atoms): 10 s on 4 vCPUs (AMD EPYC).", "The learned potential PET-OMat, screening and relaxations of candidate slabs, 4 runs: from 1.8 min (at most 96 atoms, 1 face) to 5.8 min (at most 96 atoms, 7 faces) on 16 vCPUs, summing to 16 min.", "r²SCAN relaxation in a fixed cell (70 atoms, 15 k-points, spin-polarised, cell with vacuum, 9 steps): 21 s on one H100 GPU.", "r²SCAN relaxation in a fixed cell, 3 runs (spin-polarised, cell with vacuum): from 3.5 min (70 atoms, 16 k-points, 11 steps) to 27 min (70 atoms, 20 k-points, 11 steps) on 16 vCPUs, summing to 37 min.", "r²SCAN single point, 6 runs (spin-polarised): from 75 s (35 atoms, 49 k-points, cell with vacuum) to 7.4 min (70 atoms, 42 k-points, cell with vacuum) on 16 vCPUs, summing to 27 min.", "r²SCAN single point, 2 runs (35 atoms, spin-polarised): 14 s (378 k-points) and 15 s (385 k-points) on one H100 GPU.", "r²SCAN single point with band energies (70 atoms, 30 k-points, bands at 12 k-points, spin-polarised, cell with vacuum): 5.7 min on 16 vCPUs (AMD EPYC).", "r²SCAN relaxation in a fixed cell (70 atoms, 20 k-points, spin-polarised, cell with vacuum, 8 steps): 4.4 min on one H100 GPU.", "r²SCAN single point (70 atoms, 42 k-points, spin-polarised, cell with vacuum): 37 min on 32 vCPUs (Intel Xeon).", "Together these used 43 vCPU-hours and 5.2 min of an H100.", "These runs were for 5 cuts of its faces together."]}}